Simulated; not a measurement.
{"what": "The passage of one Pb atom through monolayer 1H-MoSe₂ with two Se vacancies, one in each face and as close as they can be.", "series": ["Metals through monolayer 1H-MoSe₂ with two Se vacancies, one in each face and as close as they can be (the metal changes)", "Pb through openings in monolayer 1H-MoSe₂ (the opening changes)", "Pb through sheets with two chalcogen vacancies, one in each face and as close as they can be (the sheet changes)"], "method": "Plane-wave PAW DFT in our DFT code, with a smooth cutoff about 450 eV, Gaussian smearing of 0.01 eV, a dipole correction and a search for lower electronic states at each minimum and top. Structures, and every value that names no other method, are from r²SCAN+rVV10 on Γ alone, at its own lattice constant. The values of HSE06+rVV10, rev-vdW-DF2, RPBE are single points at those structures, and not their own minima or saddles. HSE06's rVV10 has our DFT code's own fitted damping. RPBE has no dispersion. Each value under energies includes the change that r²SCAN+rVV10 gave on a Γ-centred 3×3 k-mesh. The periodic cell is neutral, with one guest, and the sheet free-standing, with no substrate, metal film or field. Energies are static, with no zero-point or thermal terms, and with collinear spin and no spin–orbit coupling.", "search": "The learned potential PET-MAD-S 1.6 proposed the structures: it dropped the atom on up to ten spots of each face (or of one, where they're alike) and put it at 16 random places in the sheet, all within 2.5 Å of the defect's middle, and relaxed 14 ways through, of which 2 had their minima relaxed in DFT. The minima and tops given here were then relaxed in r²SCAN+rVV10, with every atom free and the cell fixed, the tops by a climbing elastic band. The atom was also dropped into the widest channel in r²SCAN+rVV10 itself. The path is the lowest over all those hops, which may be joined through copies by symmetry. Hops that looked far lower than the highest weren't climbed. No path was tried on which the atom stays behind in place of one of the sheet's, so a lower route may exist. The landings and the path were chosen on the coarser k-mesh. In choosing the deepest minimum, one more within 0.15 eV of the lowest was also compared on the finer one.", "lab_check": "The barriers are unchecked, as we found no measured one for a metal's passage through a known opening. Against related measurements, mostly on supported sheets or bulk crystals, r²SCAN+rVV10 missed two of our marks. Taking a top under the free atom's energy plus 0.3 eV as passable, it gave 4 of 5 reported outcomes (3 of them inferred with DFT's help), but not the only one that was blocked, Au at bilayer silica. For K on graphene it gave a binding 46% (0.46 eV) stronger, and a height just over 7% lower, than those on graphite, against marks of 25% and 7%. It met our marks on 6 bond lengths in graphene's holes (1.2% off on average; 4 are EXAFS fits of N-doped carbon powders) and on adatoms' sites and magnetism (5 of 6 right, but not Co's site).", "known_errors": "The search can miss a lower path or minimum. A second one, with other random starts and twice the effort, moved 5 of 58 random cases' barriers by over 0.1 eV: one down by 0.4 eV (53%), and four up by 8 to 14%. Another learned potential led DFT to a barrier over 0.1 eV lower in 2 of 27 (by 4 to 5%), and to such a deeper minimum in 1 of 28 (by 7% of its binding). Cells about twice as large moved 10 barriers by 0.05 eV on average (1.5% of their mean, but 45% of the smallest), and their binding energies by up to 7%, though the cases that depend most on the k-mesh weren't among them. In 4 cases VASP, on the same structures, differed by up to 0.02 eV in the barrier (at most 8%) and up to 0.13 eV in the binding energy (29% of that one).", "definitions": "A minimum counts if the guest has pulled none of the sheet's atoms from its place and lies within 3.3 Å of the defect's axis, or else only where no other was found. A landing is the lowest such one that an atom dropped from that side relaxed into, which can lie within the sheet, or at which the proposed paths stopped at over 2.2 Å from the middle on that side, if the way from there has the same top. A barrier is the path's top over that landing, so it leaves out the energy to get away again afterwards. The binding energy is the free atom's and the empty sheet's, less that of the deepest minimum that counts, which needn't lie on the path. A height is over the sheet's middle plane, as that lies about the atom. The solid metal is fcc Pb.", "empty_sheet": {"cell": "Mo27Se52", "unstrained_lattice_constant_A": 3.304, "faces_are_alike": true, "widest_straight_channel_radius_to_the_nuclei_A": 1.78, "cell_moment_muB": {"r²SCAN+rVV10": 0.0, "HSE06+rVV10": 0.0, "rev-vdW-DF2": 0.0, "RPBE": 0.0}, "highest_filled_and_lowest_empty_level_from_the_upper_vacuum_eV": {"r²SCAN+rVV10": [-5.6, -4.43], "HSE06+rVV10": [-5.84, -4.25]}, "about": "This is the lowest form that was found from starts near the plain cut. One whose atoms have hopped to other sites could be lower.", "largest_move_as_the_opening_relaxed_A": 0.28}, "free_atom_moment_muB": {"r²SCAN+rVV10": 2.0, "HSE06+rVV10": 2.0, "rev-vdW-DF2": 2.0, "RPBE": 2.0}, "outcome": "There is no barrier to give, as no path gave a reliable top.", "energies": {"binding_energy_eV": {"r²SCAN+rVV10": 3.0, "HSE06+rVV10": 3.35, "rev-vdW-DF2": 2.98, "RPBE": 2.1}, "deepest_minimum_over_the_solid_metal_eV": {"r²SCAN+rVV10": 0.1}, "deepest_minimum_over_an_adatom_on_the_perfect_sheet_eV": {"r²SCAN+rVV10": -1.95, "HSE06+rVV10": -2.28, "rev-vdW-DF2": -1.91, "RPBE": -1.55}}, "agreement": {"binding_energy": "The 4 functionals span 1.25 eV (42% of r²SCAN+rVV10's value), and agree on the sign."}, "landing_from_above": {"height_A": 2.52, "nearest_neighbours_A": {"Mo": [3.02, 3.02, 3.09]}, "guest_hirshfeld_moment_muB": 0.0, "guest_bader_charge_e": 0.52, "largest_move_of_a_sheet_atom_A": 0.17, "cell_moment_muB": {"r²SCAN+rVV10": 0.0, "HSE06+rVV10": 0.0, "rev-vdW-DF2": 0.0, "RPBE": 0.0}, "highest_filled_and_lowest_empty_level_from_the_upper_vacuum_eV": {"r²SCAN+rVV10": [-4.96, -4.31], "HSE06+rVV10": [-5.22, -4.19]}}, "path": {"about": "From above to below, in r²SCAN+rVV10, without the finer mesh. Energies count from the landing from above, and the images' include the smearing's entropy.", "steps": [{"minimum_eV": 0.0, "height_A": 2.52, "nearest_neighbours_A": {"Mo": [3.02, 3.02, 3.09]}}, {"hop": "its band gave no reliable top"}, {"minimum_eV": 0.03, "height_A": 2.53, "nearest_neighbours_A": {"Mo": [2.96, 3.08, 3.08]}}, {"hop": "climbed", "top_eV": 3.91, "images_height_A": [2.53, 2.27, 1.63, 0.9, -0.0, -0.8, -1.52, -2.19, -2.53], "images_eV": [0.03, 0.5, 1.82, 2.98, 3.91, 3.2, 1.93, 0.69, 0.03], "images_cell_moment_muB": [0.0, 0.0, 0.0, 0.0, 2.0, 0.0, 0.0, 0.0, 0.0]}, {"minimum_eV": 0.03, "height_A": -2.53, "nearest_neighbours_A": {"Mo": [2.96, 3.08, 3.08]}}, {"hop": "its band gave no reliable top"}, {"minimum_eV": 0.0, "height_A": -2.52, "nearest_neighbours_A": {"Mo": [3.02, 3.02, 3.09]}}], "crosses_this_far_from_the_axis_A": 0.1}, "structures": {"about": "Cartesian positions in Å, from r²SCAN+rVV10, of the guest and of 24 of the sheet's atoms about its way.", "cell": [[14.866, 8.583, 0.0], [-14.866, 8.583, 0.0], [0.0, 0.0, 17.0]], "empty": ["Mo 3.24 -1.87 0.00", "Mo 1.41 0.81 0.00", "Se 3.15 0.02 1.65", "Se 3.15 0.02 -1.65", "Mo 4.89 0.96 0.00", "Mo -1.41 0.81 0.00", "Mo -3.28 3.76 0.00", "Se -1.59 2.72 1.65", "Se -1.59 2.72 -1.65", "Mo 0.00 3.74 0.00", "Se 1.59 2.72 1.65", "Se 1.59 2.72 -1.65", "Mo 3.28 3.76 0.00", "Mo -1.62 -4.72 0.00", "Mo -3.24 -1.87 0.00", "Se -1.56 -2.74 1.65", "Se -1.56 -2.74 -1.65", "Mo 1.62 -4.72 0.00", "Mo 0.00 -1.63 0.00", "Se 1.56 -2.74 1.65", "Se 1.56 -2.74 -1.65", "Mo -4.89 0.96 0.00", "Se -3.15 0.02 1.65", "Se -3.15 0.02 -1.65"], "landing_from_above": ["Pb -0.03 0.02 2.54", "Mo 3.31 -1.91 0.02", "Mo 1.51 0.67 0.03", "Se 3.26 -0.03 1.69", "Se 3.22 -0.02 -1.65", "Mo 4.93 0.94 0.00", "Mo -1.55 0.89 0.00", "Mo -3.31 3.79 -0.01", "Se -1.66 2.79 1.66", "Se -1.64 2.79 -1.64", "Mo -0.05 3.77 0.01", "Se 1.56 2.69 1.64", "Se 1.55 2.68 -1.61", "Mo 3.26 3.73 0.00", "Mo -1.60 -4.69 0.00", "Mo -3.29 -1.84 0.01", "Se -1.55 -2.70 1.64", "Se -1.54 -2.68 -1.61", "Mo 1.65 -4.74 0.00", "Mo 0.17 -1.64 0.03", "Se 1.66 -2.81 1.69", "Se 1.63 -2.78 -1.65", "Mo -4.94 0.97 -0.01", "Se -3.25 0.04 1.66", "Se -3.24 0.02 -1.65"]}, "run_times": ["relaxation with r²SCAN+rVV10 in our DFT code (3 atoms): 7 s on 8 vCPUs (AMD EPYC).", "starting structures, relaxed by the learned potential PET-MAD-S 1.6 (79 atoms): 41 s on 4 vCPUs (AMD EPYC).", "r²SCAN+rVV10 relaxations in our DFT code, with searches for lower electronic states, 18 runs (79 to 80 atoms): 153 to 1,375 s each on 16 vCPUs (AMD EPYC, Intel Xeon).", "a search for resting places and paths, by the learned potential PET-MAD-S 1.6 (80 atoms): 714 s on 8 vCPUs (Intel Xeon).", "r²SCAN+rVV10 climbing elastic band in our DFT code, with a search for lower electronic states at its top, 4 runs (80 atoms): 162 to 5,735 s each on 16 vCPUs (AMD EPYC, AMD EPYC 9755, Intel Xeon).", "single points in our DFT code, with searches for lower electronic states, by r²SCAN+rVV10, rev-vdW-DF2, RPBE, 4 runs (1 to 80 atoms): 247 to 1,663 s each on 16 vCPUs (AMD EPYC, Intel Xeon 6975P-C).", "HSE06+rVV10 single point in our DFT code, started from r²SCAN+rVV10's, with searches for lower electronic states (80 atoms): 59 s on one H100.", "HSE06+rVV10 single point in our DFT code, started from r²SCAN+rVV10's, with searches for lower electronic states, 2 runs (1 to 79 atoms): 20 to 49 s each on one H200.", "r²SCAN+rVV10 relaxation of the solid metal in our DFT code (1 atoms): 16 s on 8 vCPUs (AMD EPYC)."]}